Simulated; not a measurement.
{"formula": "Y2GeO5", "space_group": "C2/c", "property": "relaxed structure and formation energy", "method": {"name": "r²SCAN", "program": "dft", "known_error": "On oxides and halides in our tests, it missed measured formation enthalpies by 0.07 eV per atom and volumes by 1% on average. Its competing phases and elements may have used one too. Put on one zero, their energies agreed within 0.13 meV per atom in nine of ten, but about one magnetic run in fifty ended in another state."}, "notes": ["A learned potential took the relaxation's first steps, and DFT finished it. No distortion of lower symmetry was looked for, except any that an order of spins or orbitals brings, so the crystal may be unstable against one.", "The hull is built from a list of measured and predicted phases of these elements, in the same method. Most of those were relaxed by a learned potential and then loosely by DFT, which in a few left the potential's cell as it was.", "In our tests the cohesive energies of 22 transition metals missed by 0.4 eV per atom on average, and a compound carries its elements' errors in proportion.", "A label such as Y1 counts that element's sites, in the structure's order.", "The formation energy is relative to hcp Y (ferromagnetic in r²SCAN, unlike the real metal; the moments lower that metal by about 40 meV per Y atom), diamond Ge and O₂ molecules.", "The gap in r²SCAN is typically 20 to 30% too narrow, by our tests."], "structure": {"cell": {"a": 14.874, "b": 6.837, "c": 10.466, "beta": 121.89}, "sites": [["Y", "8f", 0.0351, 0.2422, 0.4648], ["Y", "8f", 0.1376, 0.1281, 0.837], ["Ge", "8f", 0.1847, 0.4056, 0.3086], ["O", "8f", 0.0168, 0.0973, 0.8973], ["O", "8f", 0.0841, 0.4958, 0.1344], ["O", "8f", 0.1167, 0.2028, 0.3232], ["O", "8f", 0.1965, 0.1541, 0.6757], ["O", "8f", 0.2042, 0.4259, 0.9461]], "relaxed_in": "r²SCAN", "before_relaxation": {"source": "a measured one from the Crystallography Open Database", "space_group": "C2/c", "cell": {"a": 14.852, "b": 6.829, "c": 10.471, "beta": 121.9}, "sites": [["Y", "8f", 0.0355, 0.2433, 0.4647], ["Y", "8f", 0.138, 0.1277, 0.8369], ["Ge", "8f", 0.1845, 0.4067, 0.3081], ["O", "8f", 0.0178, 0.104, 0.8968], ["O", "8f", 0.0845, 0.494, 0.1355], ["O", "8f", 0.1172, 0.202, 0.3222], ["O", "8f", 0.1971, 0.154, 0.6759], ["O", "8f", 0.2074, 0.428, 0.9486]]}}, "values": {"formation_energy_eV_per_atom": -3.176, "energy_above_hull_meV_per_atom": 0, "cohesive_energy_eV_per_atom": 6.47, "band_gap_eV": 4.82, "gap_is_direct": true, "least_direct_gap_eV": 4.82, "density_g_per_cm3": 4.86, "volume_Å3_per_atom": 14.12, "magnetic_order": "none", "dimensions_of_bonding": 3, "is_polar": false, "nearest_neighbours_Å": {"Ge–O": 1.73, "Y–O": 2.2}, "neighbours": {"Y1": "7 O at 2.20 to 2.66 Å", "Y2": "6 O at 2.21 to 2.32 Å", "Ge": "4 O at 1.73 to 1.77 Å [GeO₄ tetrahedron, angles 99 to 117°]", "O1": "4 Y at 2.20 to 2.40 Å", "O2, O4 and O5": "1 Ge at 1.73 to 1.75 Å and 2 Y at 2.28 to 2.35 Å", "O3": "1 Ge at 1.77 Å and 3 Y (1 at 2.28, 1 at 2.38 and 1 at 2.66 Å)"}, "shortest_distances_of_other_pairs_Å": {"Y–Ge": 3.2, "Y–Y": 3.44}, "lowest_mixture_of_other_formulas": [{"formula": "Y4GeO8", "space_group": "Pnma", "share_of_atoms": 0.542, "formation_energy_eV_per_atom": -3.446, "structure_is_by_analogy": true}, {"formula": "Y2Ge2O7", "space_group": "Fd-3m", "share_of_atoms": 0.458, "formation_energy_eV_per_atom": -2.854, "structure_is_from": "the Materials Project"}], "energy_above_that_mixture_meV_per_atom": -2}, "measured": ["Measured at 300 K: a = 14.852 Å, b = 6.829 Å, c = 10.471 Å and β = 121.90° (Rivera-Muñoz and Bucio, Acta Crystallographica E, 2009; COD 2222568). The relaxed volume is 0.2% larger. In the measured cell, the relaxed fractional coordinates put every atom within 0.05 Å of its measured place.", "Measured on Y2GeO5 (phase not stated): density 4.83 g/cm³.", "Measured: volume 14.09 Å³/atom (300 K, diffraction)."], "notes_on_the_results": {"notes": ["Through its 7 O, Y1 shares edges with 6 Y and 1 Ge, and corners with 1 Y and 3 Ge. Through its 6 O, Y2 shares edges with 5 Y, and corners with 1 Y (Y–O–Y 140°) and 4 Ge. Through its 4 O, Ge shares an edge with 1 Y, and corners with 7 Y.", "Another structure of this formula, one from the Materials Project in space group P2_1/c, lies 1 meV per atom below the crystal, which counts as a tie, and its volume is about 5% smaller.", "The relaxed crystal is itself among the listed phases, one from the Materials Project, and the Materials Project or the COD lists a sample in its space group.", "No moments survive from a start with parallel spins.", "The band gap is direct, at Γ."]}, "run_times": {"relaxation_and_ground_state": ["The learned potential PET-MAD, first guess at the structure, which DFT may not use (32 atoms): 13 s on 4 vCPUs (Intel Xeon).", "r²SCAN single point, 2 runs (32 atoms): 14 s (24 k-points, spin-polarised) and 19 s (100 k-points) on 16 vCPUs (AMD EPYC).", "r²SCAN relaxation (32 atoms, 24 k-points, 4 steps): 7 s on 16 vCPUs (AMD EPYC).", "r²SCAN single point with band energies, 2 runs (32 atoms, 24 k-points): 7 s (bands at 21 k-points) and 20 s (bands at 65 k-points) on 16 vCPUs (AMD EPYC).", "Together these used 19 vCPU-minutes."]}}